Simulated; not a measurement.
{"formula": "Bi3InSn2Se8", "space_group": "C2/m", "property": "point defect", "of": {"defect": "Mg on In's site"}, "method": {"name": "HSE06 supercell at one k-point, with the atoms held where r²SCAN+rVV10 left them after a search in PBEsol, and corrected for its size", "program": "VASP 6.6.1, with our DFT code for the band gap and the permittivities, and pydefect 0.10.1 for the correction", "known_error": "Only two deep acceptors' levels were checked, which were 0.06 and 0.13 eV deeper than measured."}, "notes": ["Charges from +1 to −1 were calculated, in a supercell of 70 atoms whose images lie 12.4 Å apart. There, at one mean-value k-point, away from Γ, VASP relaxed nine defect structures with PBEsol, and then, with r²SCAN+rVV10, the best at each charge that the defect held. A relaxation stops, often at its first step in the second functional, once it is predicted to gain under 4 meV more in the first or 8 meV in the second, and that gain is counted. One that runs out of steps may have up to 50 meV left. The size correction (after Kumagai and Oba) uses a static permittivity of 26 to 69 by axis.", "This Mg has no valence electron left to give once the defect's charge is −1, so at +1 the further holes are on the host's atoms. Only the nearest neighbours are listed, so longer bonds may be left out.", "The remaining notes are on the crystal's structure and ground state.", "Without spin–orbit coupling, the gap in r²SCAN+rVV10 of a compound of Pb, Bi or Po can be far wider than the real one, as it is in PbTe and Bi₂Te₃.", "With spin–orbit coupling a gap in r²SCAN+rVV10 is usually too narrow, so it needn't be nearer the real one than the gap without."], "caution": "Some of these results are doubtful; see the notes after them.", "values": {"host_band_gap_eV": 0.65, "stable_charges": [0, -1], "transition_levels": [{"charges": "0/-1", "above_valence_band_eV": null, "below_conduction_band_eV": null}]}, "structure": {"cell": {"a": 13.636, "b": 4.123, "c": 15.429, "beta": 114.09}, "sites": [["Bi", "2a", 0, 0, 0], ["Bi", "4i", 0.3495, 0, 0.1396], ["In", "2d", 0, 0.5, 0.5], ["Sn", "4i", 0.2819, 0, 0.6428], ["Se", "4i", 0.0028, 0, 0.1918], ["Se", "4i", 0.1184, 0, 0.4648], ["Se", "4i", 0.3354, 0, 0.9365], ["Se", "4i", 0.3397, 0, 0.3209]], "relaxed_in": "r²SCAN+rVV10", "starting_structure": "a calculated one from the Open Quantum Materials Database"}, "ground_state": {"method": "r²SCAN+rVV10", "program": "our DFT code", "energy_above_hull_meV_per_atom": 8, "magnetic_order": "none"}, "notes_on_the_results": {"notes": ["VASP then ran HSE06 on three of the defect's structures and on the perfect cell, with the atoms held. Those are the states that were stable in r²SCAN or might become so, and the hybrid hasn't tested any other charge. The valence-band top is the perfect cell's highest level, moved by r²SCAN's step from its k-point to the true top, and the gap of 0.7 eV is HSE06's by our DFT code. Spin–orbit coupling is left out, and may narrow that gap by up to about 1 eV.", "A carrier is widely spread in the hybrid. In so small a cell its exchange with itself and the size correction then make its level too deep, so that isn't settled. In our tests such acceptors came out 0.15 to 0.35 eV deeper than measured.", "A charge of +1 isn't counted, since its last carriers are probably the band's own, which only so small a cell holds near the defect.", "As the Fermi level rises through the gap, the defect's charge seems to go from +1 to 0, then −1. (+1/0) isn't settled, and came out 0.01 eV above the valence-band top and 0.64 eV below the conduction-band bottom. (0/−1) isn't settled, and came out 0.07 eV above the valence-band top and 0.58 eV below the conduction-band bottom.", "Counting from the valence-band top, the study from r²SCAN+rVV10's energies, in the same gap, has (0/−1) shallow, under 0.01 eV from the valence-band top by a hydrogen-like model.", "At a charge of −1, it has 6 Se at 2.68 to 2.82 Å, where In had 6 Se at 2.74 to 2.80 Å. At a charge of 0, with one unpaired electron, it has 6 Se at 2.69 to 2.82 Å, where In had 6 Se at 2.74 to 2.80 Å. At a charge of +1, it has 6 Se at 2.68 to 2.82 Å, where In had 6 Se at 2.74 to 2.80 Å.", "At a charge of +1 and 0 a carrier has a wide orbital, which in so small a cell gains up to 0.07 eV too much by exchange with itself, so it may be bound that much less.", "The remaining notes are on the crystal's structure and ground state.", "Spin–orbit coupling takes the ground state's density of states at the Fermi level from 0.00 to 0.03 per eV per atom."]}, "run_times": {"this_property": ["Our DFT code, r²SCAN single point (14 atoms, 36 k-points): 12 s on 4 vCPUs (AMD EPYC).", "Our DFT code, r²SCAN single point (14 atoms, 135 k-points): 10 s on 16 vCPUs (Intel Xeon).", "Our DFT code, r²SCAN single point with band energies, 3 runs (14 atoms, 80 k-points): from 26 s (bands at 10 k-points) to 75 s (bands at 98 k-points) on 4 vCPUs (Intel Xeon), summing to 2.2 min.", "Our DFT code, r²SCAN single point with band energies, 3 runs (14 atoms): from 7 s (64 k-points, bands at 4 k-points) to 15 s (80 k-points, bands at 10 k-points) on 16 vCPUs, summing to 32 s.", "Our DFT code, HSE06 single point with band energies (14 atoms, 40 k-points, bands at 4 k-points): 3.2 min on 32 vCPUs (AMD EPYC).", "Our DFT code, r²SCAN DFPT Γ-point phonons, permittivity and Born charges with their ground state (14 atoms, 135 k-points, 270-point k-mesh for the density and further k-points of its own for the field's response): 5.9 min on 16 vCPUs (AMD EPYC).", "pydefect, finite-size charge corrections, 12 runs: 2 to 4 s each on 4 vCPUs (AMD EPYC), summing to 29 s.", "Its runs, timed or not, include those on the perfect crystal, and the semilocal search for the defect's structures."]}}